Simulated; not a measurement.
{"formula": "Zr2TiS4", "space_group": "C2/m", "property": "band gap", "method": {"name": "HSE06, without phonons or spin–orbit coupling", "program": "dft", "known_error": "In our tests HSE06 left no gap in two magnets that are measured to have one of about 1 eV or more."}, "notes": ["The calculation keeps the crystal's symmetry, so it could miss a gap that needs orbitals or charges to order, or atoms to pair.", "The remaining notes are on the crystal's structure and ground state.", "Without a U, r²SCAN can turn an insulating sulfide or selenide with moments into a metal, as r²SCAN did GaV₄S₈ in our tests, though most such metals had no gap in HSE06 either.", "r²SCAN can give a metal moments that are too large, or that the real one lacks, and can choose the wrong order."], "caution": "The crystal's structure or ground state is in some doubt; see the notes after the results.", "structure": {"cell": {"a": 13.75, "b": 3.557, "c": 6.253, "beta": 117.35}, "sites": [["Zr", "4i", 0.2571, 0, 0.2446], ["Ti", "2a", 0, 0, 0], ["S", "4i", 0.1178, 0, 0.7939], ["S", "4i", 0.3767, 0, 0.7186]], "relaxed_in": "r²SCAN", "starting_structure": "a calculated one from the Alexandria database"}, "values": {"band_gap_eV": 0.0, "sizes_of_the_largest_moments_within_atomic_spheres_μB": {"Ti": 0.93}}, "ground_state": {"method": "r²SCAN", "program": "dft", "energy_above_hull_meV_per_atom": 54, "band_gap_eV": 0.0, "magnetic_order": "antiferromagnetic", "kind_of_order_is_decided_in_this_method": false}, "notes_on_the_results": {"notes": ["The remaining notes are on the crystal's structure and ground state.", "The magnetic order is undecided, since the lowest states are too close to rank with confidence."]}, "run_times": {"this_property": ["HSE06 single point with band energies, 2 runs (28 atoms, 24 k-points, bands at 15 k-points, spin-polarised): 2.1 min each on 32 vCPUs (AMD EPYC).", "PBEsol+U single point, 2 runs (28 atoms, 6 k-points, spin-polarised): 18 to 22 s each on 4 vCPUs (AMD EPYC).", "PBEsol+U search for the lowest filling of the orbitals (28 atoms, 6 k-points, spin-polarised, light settings): 3.7 min on 4 vCPUs (AMD EPYC).", "Together these used 2.5 vCPU-hours."]}}